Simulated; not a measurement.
{"formula": "BN", "space_group": "P6_3/mmc", "property": "a dopant's or impurity's charge states, levels and formation energy", "of": {"defect": "Re on B's site"}, "series": ["Guests on B's site in BN (P6_3/mmc)", "Re on B's site in different crystals"], "results": {"r²SCAN+rVV10": {"method": {"name": "r²SCAN+rVV10 supercell at one k-point, searched from several starting structures in PBEsol, corrected for its size, and set against HSE06's band edges, with the energies of the states that are stable or nearly so from a larger supercell of 200 atoms", "program": "VASP 6.6.1 for the supercells and the alignment of the band edges, and our DFT code for the host's permittivities, gap in HSE06 and competing phases, with our own scripts for the search, the relaxations and the size correction", "known_error": "As it's run here, against 33 measured levels of 4d and 5d metals on a site (21 in Si or Ge), this method was 0.18 eV off on average, or 14% of the gap (35% at worst), and mostly too high, where guessing mid-gap is 26% off. Any that it didn't find in the gap (5) count as at its edge. That passed our mark. The tests of the method as it's run here weren't blind: the calculation, and our rules for which values count, were refined after results on those cases had been seen, though nothing was fitted to them. Formation energies were checked only for 8 interstitial 3d metals in Si, and were 0.43 eV (16%) from measured ones on average, and mostly too low.", "formation_energies": "They are VASP's, all lowered by 0.18 eV, which is our DFT code's difference from it on single points at a charge of 0, each with its own elements. That is because VASP's PAW files here are lighter."}, "values": {"host_band_gap_in_HSE06_eV": 5.51, "stable_charges": [2, 1, 0, -1, -2], "transition_levels": [{"charges": "+2/+1", "above_valence_band_eV": 1.18, "below_conduction_band_eV": 4.34}, {"charges": "+1/0", "above_valence_band_eV": 2.28, "below_conduction_band_eV": 3.24}, {"charges": "0/-1", "above_valence_band_eV": 3.98, "below_conduction_band_eV": 1.53}, {"charges": "-1/-2", "above_valence_band_eV": 5.11, "below_conduction_band_eV": 0.4}], "formation_energy_with_fermi_level_at_valence_band_top_eV": {"+3": 4.05, "+2": 3.06, "+1": 4.24, "0": 6.52, "-1": 10.5, "-2": 15.61, "-3": 21.65}, "formation_energy_with_fermi_level_in_mid_gap_eV": 6.52, "growth_for_these_energies": {"favours_the_defect": "most", "chemical_potentials_from_elements_at_0_K_eV": {"Re": 0.0, "B": -1.77}, "in_equilibrium_with": ["N₂ gas at 1000 K and 1 bar", "elemental Re"]}, "unpaired_electrons": {"+2": 2, "+1": 1, "0": 0, "-1": 1, "-2": null}, "capture_of_a_carrier": {"charge_before": 1, "captures": "electron", "zero_phonon_line_eV": 3.24, "relaxation_energy_eV": 0.48, "mean_phonon_energy_meV": 105, "huang_rhys_factor": null, "classical_barrier_to_nonradiative_capture_eV": 3.92, "emission_peak_if_radiative_eV": 2.75, "emission_width_at_300_K_eV": 0.54}}, "bader_charges": {"method": "Bader's partition of r²SCAN+rVV10's density in our DFT code, on VASP's structures and spins, in units of e. They are usually much smaller than formal charges.", "by_the_cell's_charge": {"+2": {"guest": 1.99, "atom_that_it_replaces": 2.31, "nearest_neighbours": [{"element": "N", "count": 4, "mean_charge": -1.9, "in_the_perfect_crystal": -2.31}]}, "+1": {"guest": 1.73, "atom_that_it_replaces": 2.31, "nearest_neighbours": [{"element": "N", "count": 4, "mean_charge": -1.98, "in_the_perfect_crystal": -2.31}]}, "0": {"guest": 1.49, "atom_that_it_replaces": 2.31, "nearest_neighbours": [{"element": "N", "count": 4, "mean_charge": -2.03, "in_the_perfect_crystal": -2.31}]}, "−1": {"guest": 1.25, "atom_that_it_replaces": 2.31, "nearest_neighbours": [{"element": "B", "count": 3, "mean_charge": 2.12, "in_the_perfect_crystal": 2.31}, {"element": "N", "count": 4, "mean_charge": -2.08, "in_the_perfect_crystal": -2.31}]}, "−2": {"guest": 1.01, "atom_that_it_replaces": 2.31, "nearest_neighbours": [{"element": "B", "count": 3, "mean_charge": 1.98, "in_the_perfect_crystal": 2.31}, {"element": "N", "count": 4, "mean_charge": -2.08, "in_the_perfect_crystal": -2.31}]}}}, "second_code": {"method": "Our DFT code repeated the stable states in r²SCAN+rVV10 as single points on VASP's structures and spins, with its own PAW files and its own energies of the elements. It then searched each for a lower electronic state, with the spin free and the atoms held. The structures, the band edges, any change in a larger supercell and any hydrogen-like estimate are taken from the first calculation, so those aren't checked.", "levels_above_valence_band": {"(+2/+1)": {"VASP_eV": 1.18, "dft_eV": 1.22, "difference_as_percent_of_the_gap": 0.8}, "(+1/0)": {"VASP_eV": 2.28, "dft_eV": 2.3, "difference_as_percent_of_the_gap": 0.4}, "(0/−1)": {"VASP_eV": 3.98, "dft_eV": 3.98, "difference_as_percent_of_the_gap": 0.0}, "(−1/−2)": {"VASP_eV": 5.11, "dft_eV": 5.11, "difference_as_percent_of_the_gap": -0.1}}, "formation_energy_from_the_elements_in_mid_gap": {"VASP_eV": 8.47, "dft_eV": 8.29, "difference_as_percent": -2.1}, "search_by_charge": {"+2": "It found no state more than 0.05 eV lower.", "+1": "It found no state more than 0.05 eV lower.", "0": "It found no state more than 0.05 eV lower.", "−1": "It found no state more than 0.05 eV lower.", "−2": "It found no state more than 0.05 eV lower."}}, "g0w0": {"method": "Our DFT code ran G₀W₀ from r²SCAN, without spin–orbit coupling, on the host's own cell, with a k-mesh of 6×6×2, and on the defect's closed shells, with the supercell's 96 sites and one k-point. A closed shell's quasiparticle gives the level with the atoms held, and our own code corrects that for the cell's size, taking its charge as a point. VASP's energy of the relaxation that follows is added where an electron leaves, and subtracted where one arrives. A level that takes several electrons at once is the mean of its steps. These levels weren't converged in the cell's size or checked against measurements, and a d or f level can depend strongly on the functional from which G₀W₀ starts.", "host's_gap_eV": 6.34, "levels": {"(+1/0)": {"r²SCAN+rVV10's_level_as_percent_of_HSE06's_gap": 41, "G₀W₀'s_level_above_its_valence_band_eV": 2.62, "as_percent_of_its_gap": 41, "steps": [{"from_charge": 0, "to_charge": 1, "G₀W₀'s_level_with_the_atoms_held_eV": 2.08, "r²SCAN+rVV10's_relaxation_energy_eV": 0.54}]}, "(0/−1)": {"r²SCAN+rVV10's_level_as_percent_of_HSE06's_gap": 72, "G₀W₀'s_level_above_its_valence_band_eV": 4.26, "as_percent_of_its_gap": 67, "steps": [{"from_charge": 0, "to_charge": -1, "G₀W₀'s_level_with_the_atoms_held_eV": 4.88, "r²SCAN+rVV10's_relaxation_energy_eV": 0.54, "change_in_a_larger_supercell_eV": -0.09}]}, "(−1/−2)": {"r²SCAN+rVV10's_level_as_percent_of_HSE06's_gap": 93, "G₀W₀'s_level_above_its_valence_band_eV": 5.53, "as_percent_of_its_gap": 87, "steps": [{"from_charge": -2, "to_charge": -1, "G₀W₀'s_level_with_the_atoms_held_eV": 4.88, "r²SCAN+rVV10's_relaxation_energy_eV": 0.59, "change_in_a_larger_supercell_eV": 0.07}]}}}}, "HSE06": {"method": {"name": "HSE06 supercell at one k-point, with the atoms relaxed from where r²SCAN+rVV10 left them after a search in PBEsol, and also from where the other hybrid did, and corrected for its size, with r²SCAN+rVV10's changes of energy in a larger supercell of 200 atoms", "program": "Our DFT code, after the semilocal runs in VASP 6.6.1, with our own scripts for the search, the relaxations and the size correction", "known_error": "As it's run here, against 33 measured levels of 4d and 5d metals on a site (21 in Si or Ge), this method was 0.12 eV off on average, or 10% of the gap (32% at worst), and mostly too high, where guessing mid-gap is 26% off. Any that it didn't find in the gap (6) count as at its edge. That passed our mark. The tests of the method as it's run here weren't blind: the calculation, and our rules for which values count, were refined after results on those cases had been seen, though nothing was fitted to them."}, "values": {"host_band_gap_eV": 5.51, "stable_charges": [2, 1, 0, -1, -2], "transition_levels": [{"charges": "+2/+1", "above_valence_band_eV": 1.08, "below_conduction_band_eV": 4.44}, {"charges": "+1/0", "above_valence_band_eV": 2.27, "below_conduction_band_eV": 3.24}, {"charges": "0/-1", "above_valence_band_eV": 3.96, "below_conduction_band_eV": 1.55}, {"charges": "-1/-2", "above_valence_band_eV": 5.22, "below_conduction_band_eV": 0.29}], "capture_of_a_carrier": {"charge_before": 1, "captures": "electron", "zero_phonon_line_eV": 3.24, "relaxation_energy_eV": 0.48, "mean_phonon_energy_meV": 111, "huang_rhys_factor": null, "classical_barrier_to_nonradiative_capture_eV": 4.01, "emission_peak_if_radiative_eV": 2.77, "emission_width_at_300_K_eV": 0.55}}}, "DD-RSH-CAM": {"method": {"name": "DD-RSH-CAM supercell at one k-point, with the atoms relaxed from where r²SCAN+rVV10 left them after a search in PBEsol, and also from where the other hybrid did, and corrected for its size, with r²SCAN+rVV10's changes of energy in a larger supercell of 200 atoms", "program": "Our DFT code, after the semilocal runs in VASP 6.6.1, with our own scripts for the search, the relaxations and the size correction", "known_error": "As it's run here, against 31 measured levels of 4d and 5d metals on a site (21 in Si or Ge), this method was 0.17 eV off on average, or 13% of the gap (32% at worst), and mostly too high, where guessing mid-gap is 25% off. Any that it didn't find in the gap (6) count as at its edge. That passed our mark. It gave no value for 2 more. The tests of the method as it's run here weren't blind: the calculation, and our rules for which values count, were refined after results on those cases had been seen, though nothing was fitted to them."}, "values": {"host_band_gap_eV": 6.73, "stable_charges": [2, 1, 0, -1, -2], "transition_levels": [{"charges": "+2/+1", "above_valence_band_eV": 1.69, "below_conduction_band_eV": 5.04}, {"charges": "+1/0", "above_valence_band_eV": 3.02, "below_conduction_band_eV": 3.71}, {"charges": "0/-1", "above_valence_band_eV": 4.71, "below_conduction_band_eV": 2.02}, {"charges": "-1/-2", "above_valence_band_eV": 5.94, "below_conduction_band_eV": 0.79}], "capture_of_a_carrier": {"charge_before": 1, "captures": "electron", "zero_phonon_line_eV": 3.71, "relaxation_energy_eV": 0.48, "mean_phonon_energy_meV": 119, "huang_rhys_factor": null, "classical_barrier_to_nonradiative_capture_eV": 5.39, "emission_peak_if_radiative_eV": 3.23, "emission_width_at_300_K_eV": 0.57}}}}, "agreement": "The functionals r²SCAN+rVV10, HSE06 and DD-RSH-CAM agree that this defect can turn positive (a donor level) or negative (an acceptor level), and that it is stable at a charge of +2, +1, 0, −1 and −2. A level counts here however deep it is, and needn't dope the crystal. Of the levels that can be compared, (−1/−2) differs most: r²SCAN+rVV10, HSE06 and DD-RSH-CAM put it 93%, 95% and 88% of the way up their gaps, and differ by 7% of the gap. These results aren't independent: the hybrids start from r²SCAN+rVV10's structures and spins, or from each other's, and try no other charge, and r²SCAN+rVV10 takes HSE06's band edges. At a charge of −2 their spins differ, with a net moment of 0 μB in r²SCAN+rVV10, 0 μB in HSE06 and 2 μB in DD-RSH-CAM.", "formation_energy_from_the_elements_in_mid_gap": {"about": "The guest comes from its element at 0 K, and any atom that it replaces returns to its own, so no compound limits their chemical potentials. The Fermi level is in the middle of HSE06's gap, and each method has its own lowest charge there. The elements have r²SCAN's structures and magnetic orders in each method, but for weak moments and moves worth under 0.05 eV, and any change that r²SCAN found in a larger supercell is added in each. Unless it's noted otherwise, the r²SCAN and rev-vdW-DF2 values are VASP's, shifted by our DFT code's difference from it on single points in r²SCAN. The HSE06 value comes from the same code and supercells as its levels, with no dispersion forces. The rev-vdW-DF2 value comes from single points in VASP on r²SCAN's structures and spins, at each charge within 0.5 eV of the lowest in r²SCAN. HSE06's and rev-vdW-DF2's formation energies haven't been checked against measurements. HSE06's value rests on elemental Re, and a hybrid is poorly suited to a metal with partly filled d bands.", "r²SCAN+rVV10": {"program": "VASP, shifted towards our DFT code", "charge": 0, "energy_eV": 8.29}, "HSE06": {"program": "our DFT code", "charge": 0, "energy_eV": 8.3, "by_charge_with_fermi_level_at_valence_band_top_eV": {"+2": 4.95, "+1": 6.03, "0": 8.3, "−1": 12.26, "−2": 17.48}}, "rev-vdW-DF2": {"program": "VASP, shifted towards our DFT code", "charge": 0, "energy_eV": 8.16}, "agreement": {"on_the_sign": "they agree", "spread_eV": 0.14, "spread_as_percent_of_the_mean_size": 2}}, "explaining_quantities": {"about": "These are for the first supercell, and the charges that came out stable, except those whose energy is only an estimate. Each functional relaxes from the last one's structure, and stops once it's predicted to gain under 8 meV more (16 in r²SCAN, after its first step), so distances may be a few hundredths of an Å off its own minimum, or still the last one's. One k-point can split bonds that should be equal, by as much as 6% for a soft centre in a narrow gap, and so a splitting of that size doesn't show a real distortion. A guest's move off its site may be false too. Orbitals are Kohn–Sham ones at the supercell's one k-point, which misses the band edges, and count from that functional's own valence-band top with no correction for the cell's charge, so they aren't transition levels. The nearest atoms needn't all be bonded.", "host_band_edges_on_r²SCAN+rVV10's_structure_with_the_mean_potentials_aligned": {"r²SCAN+rVV10": {"valence_band_top_eV": 0.0, "conduction_band_bottom_eV": 4.76}, "HSE06": {"valence_band_top_eV": -0.55, "conduction_band_bottom_eV": 4.96}}, "host_static_permittivity_in_r²SCAN_principal_values": [3.2, 6.3, 6.3], "r²SCAN+rVV10": {"moments_and_shares": "within VASP's atomic spheres", "nearest_atoms_of_the_replaced_atom_Å": {"N": [1.44, 1.44, 1.44]}, "by_charge": {"+2": {"nearest_atoms_Å": {"N": [1.87, 1.87, 1.87, 2.14]}, "guest_off_its_site_Å": 1.18, "largest_move_of_a_host_atom_Å": 0.25, "the_cell's_moment_μB": 2, "moment_on_the_guest_μB": 1.5, "highest_filled_orbital": {"eV": 0.13, "percent_on_the_guest": 48}, "lowest_empty_orbital": {"eV": 1.59, "percent_on_the_guest": 73}}, "+1": {"nearest_atoms_Å": {"N": [1.89, 1.91, 1.9, 2.16]}, "guest_off_its_site_Å": 1.29, "largest_move_of_a_host_atom_Å": 0.29, "the_cell's_moment_μB": 1, "moment_on_the_guest_μB": 0.77, "highest_filled_orbital": {"eV": 1.62, "percent_on_the_guest": 71}, "lowest_empty_orbital": {"eV": 2.24, "percent_on_the_guest": 72}}, "0": {"nearest_atoms_Å": {"N": [1.93, 1.93, 1.93, 2.19]}, "guest_off_its_site_Å": 1.41, "largest_move_of_a_host_atom_Å": 0.37, "the_cell's_moment_μB": 0, "highest_filled_orbital": {"eV": 1.82, "percent_on_the_guest": 68}, "lowest_empty_orbital": {"eV": 3.44, "percent_on_the_guest": 69}}, "-1": {"nearest_atoms_Å": {"N": [1.98, 1.99, 1.99, 2.15], "B": [2.34, 2.37, 2.37]}, "guest_off_its_site_Å": 1.46, "largest_move_of_a_host_atom_Å": 0.35, "the_cell's_moment_μB": 1, "moment_on_the_guest_μB": 0.78, "highest_filled_orbital": {"eV": 2.99, "percent_on_the_guest": 66}, "lowest_empty_orbital": {"eV": 3.95, "percent_on_the_guest": 63}}, "-2": {"is_settled": false, "nearest_atoms_Å": {"N": [2.05, 2.05, 2.06, 2.06], "B": [2.25, 2.25, 2.25]}, "guest_off_its_site_Å": 1.48, "largest_move_of_a_host_atom_Å": 0.27, "the_cell's_moment_μB": 0, "highest_filled_orbital": {"eV": 3.18, "percent_on_the_guest": 61}, "lowest_empty_orbital": {"eV": 4.24, "percent_on_the_guest": 58}}}}, "HSE06": {"moments_and_shares": "Hirshfeld's and Voronoi's, in our DFT code", "nearest_atoms_of_the_replaced_atom_Å": {"N": [1.44, 1.44, 1.44]}, "by_charge": {"+2": {"nearest_atoms_Å": {"N": [1.84, 1.84, 1.85, 2.11]}, "guest_off_its_site_Å": 1.12, "largest_move_of_a_host_atom_Å": 0.22, "the_cell's_moment_μB": 2, "moment_on_the_guest_μB": 1.35, "highest_filled_orbital": {"eV": 0.07, "percent_on_the_guest": 29}, "lowest_empty_orbital": {"eV": 2.55, "percent_on_the_guest": 54}}, "+1": {"nearest_atoms_Å": {"N": [1.87, 1.88, 1.89, 2.14]}, "guest_off_its_site_Å": 1.22, "largest_move_of_a_host_atom_Å": 0.26, "the_cell's_moment_μB": 1, "moment_on_the_guest_μB": 0.71, "highest_filled_orbital": {"eV": 1.59, "percent_on_the_guest": 53}, "lowest_empty_orbital": {"eV": 3.23, "percent_on_the_guest": 52}}, "0": {"nearest_atoms_Å": {"N": [1.91, 1.91, 1.91, 2.14]}, "guest_off_its_site_Å": 1.36, "largest_move_of_a_host_atom_Å": 0.33, "the_cell's_moment_μB": 0, "highest_filled_orbital": {"eV": 1.91, "percent_on_the_guest": 49}, "lowest_empty_orbital": {"eV": 4.5, "percent_on_the_guest": 46}}, "-1": {"nearest_atoms_Å": {"N": [1.96, 1.97, 1.98, 2.2], "B": [2.25]}, "guest_off_its_site_Å": 1.38, "largest_move_of_a_host_atom_Å": 0.47, "the_cell's_moment_μB": 1, "moment_on_the_guest_μB": 0.71, "highest_filled_orbital": {"eV": 2.81, "percent_on_the_guest": 42}, "lowest_empty_orbital": {"eV": 5.09, "percent_on_the_guest": 47}}, "-2": {"nearest_atoms_Å": {"N": [2.01, 2.04, 2.05, 2.06], "B": [2.23, 2.23, 2.23]}, "guest_off_its_site_Å": 1.48, "largest_move_of_a_host_atom_Å": 0.22, "the_cell's_moment_μB": 0, "highest_filled_orbital": {"eV": 3.29, "percent_on_the_guest": 40}, "lowest_empty_orbital": {"eV": 5.11, "percent_on_the_guest": 36}}}}, "DD-RSH-CAM": {"moments_and_shares": "Hirshfeld's and Voronoi's, in our DFT code", "nearest_atoms_of_the_replaced_atom_Å": {"N": [1.44, 1.44, 1.44]}, "by_charge": {"+2": {"nearest_atoms_Å": {"N": [1.84, 1.84, 1.84, 2.09]}, "guest_off_its_site_Å": 1.08, "largest_move_of_a_host_atom_Å": 0.21, "the_cell's_moment_μB": 2, "moment_on_the_guest_μB": 1.4, "highest_filled_orbital": {"eV": -0.07, "percent_on_the_guest": 14}, "lowest_empty_orbital": {"eV": 3.82, "percent_on_the_guest": 54}}, "+1": {"nearest_atoms_Å": {"N": [1.88, 1.88, 1.88, 2.12]}, "guest_off_its_site_Å": 1.17, "largest_move_of_a_host_atom_Å": 0.24, "the_cell's_moment_μB": 1, "moment_on_the_guest_μB": 0.73, "highest_filled_orbital": {"eV": 1.55, "percent_on_the_guest": 53}, "lowest_empty_orbital": {"eV": 4.6, "percent_on_the_guest": 51}}, "0": {"nearest_atoms_Å": {"N": [1.91, 1.92, 1.92, 2.14]}, "guest_off_its_site_Å": 1.3, "largest_move_of_a_host_atom_Å": 0.3, "the_cell's_moment_μB": 0, "highest_filled_orbital": {"eV": 2.03, "percent_on_the_guest": 50}, "lowest_empty_orbital": {"eV": 5.92, "percent_on_the_guest": 45}}, "-1": {"nearest_atoms_Å": {"N": [1.96, 1.97, 1.98, 2.2], "B": [2.25]}, "guest_off_its_site_Å": 1.37, "largest_move_of_a_host_atom_Å": 0.45, "the_cell's_moment_μB": 1, "moment_on_the_guest_μB": 0.77, "highest_filled_orbital": {"eV": 2.88, "percent_on_the_guest": 40}, "lowest_empty_orbital": {"eV": 6.32, "percent_on_the_guest": 35}}, "-2": {"nearest_atoms_Å": {"N": [1.99, 2.06, 2.07, 2.16], "B": [2.23, 2.25]}, "guest_off_its_site_Å": 1.37, "largest_move_of_a_host_atom_Å": 0.47, "the_cell's_moment_μB": 2, "moment_on_the_guest_μB": 1.39, "highest_filled_orbital": {"eV": 3.51, "percent_on_the_guest": 32}, "lowest_empty_orbital": {"eV": 6.54, "percent_on_the_guest": 30}}}}}, "structure": {"host": {"relaxed_in": "r²SCAN+rVV10", "relaxed_by": "our DFT code", "cell": {"a": 2.501, "c": 6.529}, "sites": [["B", "2c", "1/3", "2/3", 0.25], ["N", "2d", "1/3", "2/3", 0.75]], "starting_structure": "a measured one from the Crystallography Open Database"}, "defect_in_r²SCAN+rVV10": {"supercell_vectors_Å": [[3.751, -6.497, 6.529], [-7.502, 0.0, 6.529], [-5.001, -8.662, 0.0]], "the_16_nearest_atoms_from_the_guest_by_charge_Å": {"+2": [["N", 1.38, -0.79, -0.98], ["N", -1.36, -0.78, -1.01], ["N", 0.01, 1.59, -0.99], ["N", 0.01, 0.01, 2.14], ["B", -1.28, -0.74, 2.25], ["B", 1.31, -0.74, 2.25], ["B", 0.01, 1.5, 2.25], ["B", -1.27, -2.22, -1.19], ["B", -2.57, 0.02, -1.17], ["B", 1.29, -2.23, -1.16], ["B", -1.29, 2.23, -1.16], ["B", 2.58, 0.01, -1.15], ["B", 1.3, 2.22, -1.18], ["N", -2.5, 1.45, -1.15], ["N", 0.01, -2.89, -1.18], ["N", 2.51, 1.45, -1.17]], "+1": [["N", 0.0, 1.57, 1.04], ["N", 1.37, -0.81, 1.05], ["N", -1.35, -0.79, 1.08], ["N", 0.01, 0.0, -2.16], ["B", -1.28, -0.75, -2.09], ["B", 1.29, -0.75, -2.17], ["B", 0.0, 1.48, -2.2], ["B", -2.54, 0.0, 1.25], ["B", -1.27, 2.21, 1.23], ["B", 1.27, 2.19, 1.28], ["B", -1.27, -2.21, 1.26], ["B", 2.55, -0.01, 1.26], ["B", 1.29, -2.23, 1.22], ["N", -2.5, 1.44, 1.23], ["N", 0.01, -2.9, 1.24], ["N", 2.5, 1.44, 1.29]], "0": [["N", -1.39, -0.8, 1.08], ["N", 0.0, 1.6, 1.08], ["N", 1.38, -0.8, 1.09], ["N", 0.0, 0.0, -2.19], ["B", 1.27, -0.73, -1.96], ["B", 0.0, 1.46, -1.97], ["B", -1.27, -0.73, -1.97], ["B", -2.55, -0.01, 1.3], ["B", -1.27, 2.21, 1.31], ["B", 1.28, -2.21, 1.31], ["B", 2.55, -0.01, 1.32], ["B", 1.26, 2.2, 1.34], ["B", -1.28, -2.2, 1.33], ["N", 1.25, -2.18, -1.93], ["N", -2.51, 1.44, 1.31], ["N", 1.26, 2.17, -1.94]], "-1": [["N", -0.02, 1.59, 1.18], ["N", -1.37, -0.76, 1.22], ["N", 1.32, -0.76, 1.28], ["N", -0.02, 0.02, -2.15], ["B", 1.25, -0.71, -1.85], ["B", -1.28, -0.71, -1.86], ["B", -0.02, 1.47, -1.85], ["B", 1.25, -2.16, 1.43], ["B", 2.5, 0.01, 1.43], ["B", -1.29, -2.15, 1.44], ["B", -2.54, 0.0, 1.39], ["B", 1.23, 2.21, 1.42], ["B", -1.27, 2.21, 1.38], ["N", 1.24, -2.17, -1.88], ["N", 2.51, 0.03, -1.9], ["N", -1.27, -2.17, -1.89]], "-2, not settled": [["N", -0.01, 1.53, 1.36], ["N", 0.0, 0.0, -2.05], ["N", -1.33, -0.76, 1.38], ["N", 1.31, -0.76, 1.4], ["B", 1.27, -0.73, -1.71], ["B", -0.01, 1.47, -1.71], ["B", -1.27, -0.73, -1.71], ["B", 2.5, -0.02, 1.48], ["B", -2.51, -0.01, 1.47], ["B", 1.26, -2.16, 1.49], ["B", -1.24, 2.18, 1.47], ["B", 1.23, 2.18, 1.5], ["B", -1.27, -2.15, 1.5], ["N", 1.25, -2.2, -1.86], ["N", -1.26, -2.19, -1.87], ["N", 2.53, 0.01, -1.88]]}}}, "notes": {"on all the methods": ["Charges from +4 to −4 were calculated, in a supercell of 96 atoms whose images lie 9.9 Å apart. There, at one mean-value k-point, away from Γ, VASP relaxed 81 defect structures with PBEsol, and then, with r²SCAN+rVV10, the best at each charge that the defect held. A relaxation stops, often at its first step in the second functional, once it is predicted to gain under 4 meV more in the first or 8 meV in the second (16 after its first step), and that gain is counted. One that runs out of steps may have up to 50 meV left. The size correction (after Kumagai and Oba) uses a static permittivity of 3.2 to 6.3 by axis. Of the structures in PBEsol, 44 began from random distortions, at charges of +2, +1, 0, −1 and −2. Where PBEsol left other forms near the best there, the lowest few were relaxed in r²SCAN+rVV10 too. Last, four in PBEsol began from the best structure of a nearby charge. That stage found no clearly lower state that is counted.", "Only the nearest neighbours are listed, so longer bonds may be left out.", "Every value leaves out spin–orbit coupling, which in r²SCAN+rVV10 hardly changes the host's gap. It is strong in the 5d shell of Re, so any level or spin that involves that shell is less sure.", "The host was relaxed with its symmetry kept. On a coarser k-mesh that both codes took, VASP's gap with the supercell's PAW files differs from our DFT code's in HSE06 by −0.008 eV (−0.1%), and in DD-RSH-CAM by −0.008 eV (−0.1%).", "DD-RSH-CAM's share of exact exchange comes from the electronic permittivity in r²SCAN, and wasn't made self-consistent. Fitted to the screening in the random-phase approximation on r²SCAN's bands, its inverse range is 1.42 Å⁻¹.", "The search can still miss a lower structure. In 91 settled defects of a random sample, twelve further random starting structures at each charge that they held lowered the least energy at some Fermi level by over 0.1 eV in 11, in r²SCAN's first supercell. The median of those falls was 0.4 eV (17% of the gap), and the largest 1.9 eV. Counting unstable charges too, 27 of 424 states fell by over 0.1 eV. This record's values include no such further random structures.", "To scale any error here, 0.1 eV is 1.8% of this crystal's gap in HSE06. The tests and other runs of ours that the methods' notes cite mostly used earlier builds of the programs."], "on r²SCAN+rVV10": ["Aligned by the mean electrostatic potential, HSE06's valence-band top lies 0.55 eV below r²SCAN+rVV10's, and its conduction-band bottom 0.21 eV above r²SCAN+rVV10's, whose gap is 4.76 eV with the supercell's settings. Unless it is said below, a deep level stays put while those edges move, so its depth changes by that edge's shift.", "With r²SCAN+rVV10, VASP also relaxed the states that are stable or nearly so in a larger supercell, of 200 atoms whose images lie 12.5 Å apart, and corrected them likewise. That changed their energies by −0.06 eV at +2, −0.02 eV at +1, −0.03 eV at 0, −0.11 eV at −1 and −0.05 eV at −2. The results include those changes, while the structures and the relaxation that follows a capture are the first cell's. Any other charge takes the change of the nearest one that was repeated. Counting from the valence-band top, the first cell alone gave (+2/+1) at 1.14 eV; (+1/0) at 2.28 eV; (0/−1) at 4.07 eV; (−1/−2) at 5.05 eV.", "At a charge of +2, with two unpaired electrons and 80% of the atoms' spin on one Re, it has 4 N at 1.87 to 2.14 Å, where B had 3 N at 1.44 Å, and lies 1.2 Å off the site. At a charge of +1, with one unpaired electron and 81% of the atoms' spin on one Re, it has 4 N at 1.89 to 2.16 Å, where B had 3 N at 1.44 Å, and lies 1.3 Å off the site. At a charge of 0, it has 4 N at 1.93 to 2.19 Å, where B had 3 N at 1.44 Å, and lies 1.4 Å off the site. At a charge of −1, with one unpaired electron and 82% of the atoms' spin on one Re, it has 4 N at 1.98 to 2.15 Å and 3 B at 2.36 Å, where B had 3 N at 1.44 Å, and lies 1.5 Å off the site. At a charge of −2, it has 4 N at 2.06 Å and 3 B at 2.25 Å, where B had 3 N at 1.44 Å, and lies 1.5 Å off the site.", "At a charge of +1 the defect can capture an electron from the conduction-band bottom, which frees 3.24 eV. The atoms then move, by 2.0 amu^½ Å in mass-weighted distance, and give 0.48 eV to phonons, so the emission peaks at 2.75 eV. Of that relaxation, 0.12 eV is the correction for the cell's size, mostly for the ions' polarisation beyond it. The motion and its forces are only those within the cell. By the forces that set off that motion, the phonons' mean energy is 105 meV. That makes the band 0.53 eV wide at half its height in the cold, and 0.54 eV at 300 K. The two states' parabolas cross 3.9 eV up, which is the classical barrier to capture without light. Any error in HSE06's gap passes into these energies. Stiff modes rule the phonons' mean energy, and far softer ones the atoms' motion, so that Huang–Rhys factor can't be trusted. This isn't the light of a transition within Re's own d or f shells, which wasn't calculated. In our tests of an earlier version of this method in GaN, emission peaks were 0.15 to 0.9 eV too low, or 4 to 26% of its gap.", "Each layer's mean position in its plane was held, since in a supercell one defect can make whole layers slide, as it couldn't in a large crystal. Where Re has a partly filled d or f shell, its levels are less sure, since r²SCAN misplaces such a shell. The spin isn't settled, since in the first supercell, with two unpaired electrons the charge of −2 lies only about 0.08 eV higher than with none.", "With the Fermi level at the valence-band top, the formation energy is 5.84 eV at a charge of +4 and 27.75 eV at −4. By these runs those charges are never stable, and in a larger cell the defect may not keep them.", "N₂ is taken as no richer than at 1000 K and 1 bar, and all else is at 0 K.", "The supercell's shape and volume were held, and the strain around this Re reaches its images, so the formation energies may be too high or too low.", "The size correction reaches 3.7 eV in the first supercell, so the energy at a charge of +3, +2 and −3 is less sure. HSE06 often makes so wide a gap too narrow, by a few tenths of an eV or, in the widest, by over 2 eV, so levels may lie further from one edge or both than is given, and one just inside the true gap may be missed. The edges' error also passes into the formation energies of charged states, and of those with a shallow or localised carrier.", "The chemical potentials rest on energies at 0 K in r²SCAN+rVV10, by our DFT code, of the elements, the host and any competing phases, each relaxed within its symmetry and searched for lower magnetic states in small cells. Those phases were picked from lists of known and predicted crystals by earlier calculations and learned potentials' estimates, so one may have been missed. Unmeasured cells that seem to be only the host with a little of the guest weren't counted."], "on HSE06": ["Our DFT code then relaxed the perfect cell and twelve of the defect's structures in HSE06, on the same lattice but without dispersion forces. The perfect cell's atoms hardly moved. The valence-band top is the perfect cell's highest level, moved by HSE06's step from its k-point to the true top, and the gap of 5.5 eV is HSE06's by our DFT code.", "At each structure's end our DFT code searched for a lower electronic state, with the net spin free. The atoms were held in that search, so it can miss a state that is lower only once they have moved. For the states that count it found none more than 0.03 eV lower.", "At a charge of −1 the defect was also relaxed from the structure and spin that it has in DD-RSH-CAM, which gave the state that counts, whose gain on relaxing is from there. At a charge of −2 the defect was also relaxed from the structure and spin that it has in DD-RSH-CAM, which gave no clearly lower state that it holds tightly.", "With r²SCAN+rVV10, VASP also relaxed the states that are stable or nearly so in a larger supercell, of 200 atoms whose images lie 12.5 Å apart, and corrected them likewise. That changed their energies by −0.06 eV at +2, −0.02 eV at +1, −0.03 eV at 0, −0.11 eV at −1 and −0.05 eV at −2. HSE06 wasn't run in that cell, and its energies at those charges are given the same changes. Any other charge takes the change of the nearest one that was repeated.", "As the Fermi level rises through the gap, the defect's charge goes from +2 to +1, then 0, then −1, then −2. (+2/+1) lies 1.08 eV above the valence-band top and 4.44 eV below the conduction-band bottom. (+1/0) lies 2.27 eV above the valence-band top and 3.24 eV below the conduction-band bottom. (0/−1) lies 3.96 eV above the valence-band top and 1.55 eV below the conduction-band bottom. (−1/−2) lies 5.22 eV above the valence-band top and 0.29 eV below the conduction-band bottom.", "Counting from the valence-band top, the study from r²SCAN+rVV10's energies, in the same gap, has (+2/+1) at 1.18 eV; (+1/0) at 2.28 eV; (0/−1) at 3.98 eV; (−1/−2) at 5.11 eV.", "At a charge of +2, with two unpaired electrons and 67% of the atoms' spin on one Re, it has 4 N at 1.84 to 2.11 Å, where B had 3 N at 1.44 Å, and lies 1.1 Å off the site. At a charge of +1, with one unpaired electron and 70% of the atoms' spin on one Re, it has 4 N at 1.87 to 2.14 Å, where B had 3 N at 1.44 Å, and lies 1.2 Å off the site. At a charge of 0, it has 4 N at 1.91 to 2.14 Å, where B had 3 N at 1.44 Å, and lies 1.4 Å off the site. At a charge of −1, with one unpaired electron and 70% of the atoms' spin on one Re, it has 4 N at 1.96 to 2.20 Å and 1 B at 2.25 Å, where B had 3 N at 1.44 Å, and lies 1.4 Å off the site. At a charge of −2, it has 4 N at 2.01 to 2.06 Å and 3 B at 2.23 Å, where B had 3 N at 1.44 Å, and lies 1.5 Å off the site.", "The defect's own relaxation in HSE06 gained 0.15 eV at +4, 0.10 eV at +3, 0.05 eV at +2, 0.04 eV at +1, 0.06 eV at 0, 0.01 eV at −1, 0.04 eV at −2, 0.03 eV at −3 and 0.03 eV at −4.", "At a charge of +1 the defect can capture an electron from the conduction-band bottom, which frees 3.24 eV. The atoms then move, by 2.1 amu^½ Å in mass-weighted distance, and give 0.48 eV to phonons, so the emission peaks at 2.77 eV. Of that relaxation, 0.12 eV is the correction for the cell's size, mostly for the ions' polarisation beyond it. The motion and its forces are only those within the cell. By the forces that set off that motion, the phonons' mean energy is 111 meV. That makes the band 0.54 eV wide at half its height in the cold, and 0.55 eV at 300 K. The two states' parabolas cross 4.0 eV up, which is the classical barrier to capture without light. Any error in HSE06's gap passes into these energies. Stiff modes rule the phonons' mean energy, and far softer ones the atoms' motion, so that Huang–Rhys factor can't be trusted. This isn't the light of a transition within Re's own d or f shells, which wasn't calculated. This hybrid's light, as it's calculated here, wasn't checked against measurement.", "Each layer's mean position in its plane was held, since in a supercell one defect can make whole layers slide, as it couldn't in a large crystal. Where Re has a partly filled d or f shell, its levels are less sure, since its starting structures and spins come from semilocal functionals, and a hybrid too can misplace such a shell. That near the conduction-band bottom, and at so high a charge, (−1/−2) may not lie in the gap at all, given the error of the correction for the cell's size.", "HSE06 often makes so wide a gap too narrow, by a few tenths of an eV or, in the widest, by over 2 eV, so levels may lie further from one edge or both than is given, and one just inside the true gap may be missed."], "on DD-RSH-CAM": ["Our DFT code then relaxed the perfect cell and eleven of the defect's structures in DD-RSH-CAM, on the same lattice but without dispersion forces. The perfect cell's atoms hardly moved. The valence-band top is the perfect cell's highest level, moved by DD-RSH-CAM's step from its k-point to the true top, and the gap of 6.7 eV is DD-RSH-CAM's by our DFT code. DD-RSH-CAM's share of exact exchange falls from 100% at short range to 26% at long range, which is the inverse of the crystal's electronic permittivity, and is half way between at 0.3 Å.", "At each structure's end our DFT code searched for a lower electronic state, with the net spin free. The atoms were held in that search, so it can miss a state that is lower only once they have moved. For the states that count it found none more than 0.03 eV lower.", "At a charge of −1 the defect was also relaxed from the structure and spin that it has in HSE06, which gave no clearly lower state that it holds tightly.", "With r²SCAN+rVV10, VASP also relaxed the states that are stable or nearly so in a larger supercell, of 200 atoms whose images lie 12.5 Å apart, and corrected them likewise. That changed their energies by −0.06 eV at +2, −0.02 eV at +1, −0.03 eV at 0, −0.11 eV at −1 and −0.05 eV at −2. DD-RSH-CAM wasn't run in that cell, and its energies at those charges are given the same changes. Any other charge takes the change of the nearest one that was repeated.", "As the Fermi level rises through the gap, the defect's charge goes from +2 to +1, then 0, then −1, then −2. (+2/+1) lies 1.69 eV above the valence-band top and 5.04 eV below the conduction-band bottom. (+1/0) lies 3.02 eV above the valence-band top and 3.71 eV below the conduction-band bottom. (0/−1) lies 4.71 eV above the valence-band top and 2.02 eV below the conduction-band bottom. (−1/−2) lies 5.94 eV above the valence-band top and 0.79 eV below the conduction-band bottom.", "Counting from the valence-band top, the study from r²SCAN+rVV10's energies, in HSE06's gap of 5.5 eV, has (+2/+1) at 1.18 eV; (+1/0) at 2.28 eV; (0/−1) at 3.98 eV; (−1/−2) at 5.11 eV. That puts (+2/+1) 4.34 eV, (+1/0) 3.24 eV, (0/−1) 1.53 eV and (−1/−2) 0.40 eV below HSE06's conduction-band bottom.", "At a charge of +2, with two unpaired electrons and 70% of the atoms' spin on one Re, it has 4 N at 1.84 to 2.09 Å, where B had 3 N at 1.44 Å, and lies 1.1 Å off the site. At a charge of +1, with one unpaired electron and 73% of the atoms' spin on one Re, it has 4 N at 1.88 to 2.12 Å, where B had 3 N at 1.44 Å, and lies 1.2 Å off the site. At a charge of 0, it has 4 N at 1.91 to 2.14 Å, where B had 3 N at 1.44 Å, and lies 1.3 Å off the site. At a charge of −1, with one unpaired electron and 73% of the atoms' spin on one Re, it has 4 N at 1.96 to 2.20 Å and 1 B at 2.25 Å, where B had 3 N at 1.44 Å, and lies 1.4 Å off the site. At a charge of −2, with two unpaired electrons and 69% of the atoms' spin on one Re, it has 4 N at 1.99 to 2.16 Å and 2 B at 2.24 Å, where B had 3 N at 1.44 Å, and lies 1.4 Å off the site.", "At a charge of −4 it can rearrange, but the best such structure that was found misses being stable by 0.70 eV where it comes nearest: it has 5 N at 2.07 to 2.50 Å and 4 B at 2.27 to 2.36 Å, where B had 3 N at 1.44 Å, and lies 0.9 Å off the site, and 2 N atoms have moved 1.0 Å off their sites.", "The defect's own relaxation in DD-RSH-CAM gained 0.35 eV at +4, 0.19 eV at +3, 0.11 eV at +2, 0.10 eV at +1, 0.12 eV at 0, 0.20 eV at −1, 0.07 eV at −2, 0.08 eV at −3 and 0.06 eV at −4.", "At a charge of +1 the defect can capture an electron from the conduction-band bottom, which frees 3.71 eV. The atoms then move, by 2.0 amu^½ Å in mass-weighted distance, and give 0.48 eV to phonons, so the emission peaks at 3.23 eV. Of that relaxation, 0.13 eV is the correction for the cell's size, mostly for the ions' polarisation beyond it. The motion and its forces are only those within the cell. By the forces that set off that motion, the phonons' mean energy is 119 meV. That makes the band 0.56 eV wide at half its height in the cold, and 0.57 eV at 300 K. The two states' parabolas cross 5.4 eV up, which is the classical barrier to capture without light. Any error in DD-RSH-CAM's gap passes into these energies. Stiff modes rule the phonons' mean energy, and far softer ones the atoms' motion, so that Huang–Rhys factor can't be trusted. This isn't the light of a transition within Re's own d or f shells, which wasn't calculated. This hybrid's light, as it's calculated here, wasn't checked against measurement.", "Each layer's mean position in its plane was held, since in a supercell one defect can make whole layers slide, as it couldn't in a large crystal. Where Re has a partly filled d or f shell, its levels are less sure, since its starting structures and spins come from semilocal functionals, and a hybrid too can misplace such a shell."]}, "run_times": ["HSE06 single point, with a search for lower states, in our DFT code (96 atoms): 127 s on 8 vCPUs (AMD EPYC).", "HSE06 relaxation, with a search for lower states, in our DFT code (96 atoms): 59 s on 8 vCPUs (AMD EPYC).", "HSE06 band edges of the host in our DFT code (4 atoms): 4 s on 16 vCPUs (AMD EPYC).", "HSE06 relaxation, with a search for lower states, in our DFT code, 12 runs (96 atoms): 14 to 51 s each on one H200.", "DD-RSH-CAM single point, with a search for lower states, in our DFT code (96 atoms): 214 s on 8 vCPUs (AMD EPYC).", "DD-RSH-CAM relaxation, with a search for lower states, in our DFT code (96 atoms): 92 s on 8 vCPUs (AMD EPYC).", "DD-RSH-CAM band edges of the host in our DFT code (4 atoms): 5 s on 16 vCPUs (AMD EPYC).", "DD-RSH-CAM relaxation, with a search for lower states, in our DFT code, 11 runs (96 atoms): 25 to 65 s each on one H200.", "HSE06 single point, with a search for lower states, in our DFT code (96 atoms): 9 s on one H200.", "DD-RSH-CAM single point, with a search for lower states, in our DFT code (96 atoms): 12 s on one H200.", "HSE06 single point of a reference in our DFT code, 2 runs (2 to 12 atoms): 19 to 39 s each on 8 vCPUs (AMD EPYC).", "r²SCAN+rVV10 single point, with a search for lower states, in our DFT code, 6 runs (96 atoms): 48 to 115 s each on 8 vCPUs (AMD EPYC).", "r²SCAN+rVV10 single point of a reference in our DFT code, 2 runs (2 to 12 atoms): 7 to 10 s each on 8 vCPUs (AMD EPYC).", "G₀W₀ of the host in our DFT code (4 atoms): 4 s on 32 vCPUs (AMD EPYC).", "G₀W₀ of a doped supercell in our DFT code, 2 runs (96 atoms): 68 s each on 16 vCPUs (AMD EPYC)."]}